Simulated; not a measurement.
{"formula": "YInO3", "space_group": "R-3c", "property": "Seebeck coefficient against doping and temperature", "of": {"carriers": "holes"}, "method": {"name": "Boltzmann equation at a constant relaxation time, on r²SCAN's bands with spin–orbit coupling", "program": "The DFT code and BoltzTraP2 26.3.1", "known_error": "In our only tests with gaps over 1 eV in r²SCAN, on three oxides and TiCoSb, whose gaps reach 2.2 eV, it fell short of all 14 measured coefficients, typically by a third."}, "notes": ["BoltzTraP2 interpolated the bands from 217 k-points that symmetry leaves distinct, and misses further points near the edges by about 2 meV.", "Each mass is that of one parabolic band with as many holes and the same conductivity or Seebeck coefficient.", "The values without an axis are for grains of all orientations side by side.", "While one sign of carrier conducts, the coefficient depends on how the relaxation time changes with energy, and not on its length. The second set of values has scattering in proportion to the density of states, which in doped crystals missed measurements by more, nearly always falling short, and sometimes had the wrong sign.", "Doping only moves the Fermi level in the static crystal's bands, which is crude at 10²¹ per cm³. Phonon drag and polarons are left out, and whether the crystal can be so doped or so heated isn't calculated.", "The remaining notes are on the crystal's structure and ground state.", "The gap in r²SCAN is typically 20 to 30% too narrow, by our tests."], "caution": "Some of these results are doubtful; see the notes after them.", "values": {"net_doping_per_cm3": [1e+18, 1e+19, 1e+20, 1e+21], "seebeck_coefficient_microvolt_per_K": {"300 K": [722, 524, 328, 143], "600 K": [793, 595, 396, 201], "900 K": [827, 629, 431, 233]}, "seebeck_coefficient_with_scattering_by_density_of_states_microvolt_per_K": {"300 K": [664, 467, 274, 118], "600 K": [764, 566, 369, 181], "900 K": [804, 606, 408, 212]}, "seebeck_coefficient_by_axis_microvolt_per_K": {"a": {"300 K": [721, 523, 326, 141], "600 K": [790, 591, 393, 197], "900 K": [822, 624, 426, 228]}, "c": {"300 K": [725, 526, 330, 147], "600 K": [799, 601, 403, 207], "900 K": [836, 638, 440, 242]}}, "conductivity_over_relaxation_time_1e18_per_ohm_m_s": {"300 K": [0.017, 0.17, 1.7, 16], "600 K": [0.015, 0.15, 1.5, 14], "900 K": [0.013, 0.13, 1.3, 12]}, "conductivity_over_relaxation_time_by_axis_1e18_per_ohm_m_s": {"a": {"300 K": [0.017, 0.17, 1.7, 15], "600 K": [0.014, 0.14, 1.4, 13], "900 K": [0.012, 0.12, 1.2, 11]}, "c": {"300 K": [0.018, 0.18, 1.7, 16], "600 K": [0.016, 0.16, 1.5, 15], "900 K": [0.014, 0.14, 1.4, 14]}}, "fermi_level_below_the_valence_band_top_eV": {"300 K": [-0.15, -0.09, -0.03, 0.05], "600 K": [-0.36, -0.24, -0.12, 0.01], "900 K": [-0.59, -0.41, -0.23, -0.04]}, "conductivity_mass_in_electron_masses": {"300 K": [1.6, 1.6, 1.7, 1.8], "600 K": [1.9, 1.9, 1.9, 2.0], "900 K": [2.2, 2.2, 2.2, 2.3]}, "seebeck_mass_in_electron_masses": {"300 K": [5.9, 5.9, 5.9, 5.7], "600 K": [5.1, 5.1, 5.1, 4.8], "900 K": [4.4, 4.4, 4.4, 4.2]}, "highest_power_factor_over_relaxation_time_1e10_W_per_m_K2_s": {"300 K": 33, "600 K": 56, "900 K": 66}, "doping_at_that_power_factor_per_cm3": {"300 K": 8e+20, "600 K": 1e+21, "900 K": 1e+21}, "seebeck_coefficient_at_that_power_factor_microvolt_per_K": {"300 K": 161, "600 K": 201, "900 K": 233}, "gap_of_these_bands_eV": 3.46}, "structure": {"cell": {"a": 5.765, "c": 13.781}, "sites": [["Y", "6a", 0, 0, 0.25], ["In", "6b", 0, 0, 0], ["O", "18e", 0.3769, 0, 0.25]], "relaxed_in": "r²SCAN", "starting_structure": "a guess, made by putting other elements into a known structure and scaling its cell"}, "ground_state": {"method": "r²SCAN", "program": "dft", "energy_above_hull_meV_per_atom": 161, "magnetic_order": "none"}, "notes_on_the_results": {"notes": ["The bands have a gap of 3.46 eV, against a gap of 3.46 eV without spin–orbit coupling.", "Within 0.3 eV of their top, the valence bands have maxima at the zone-boundary point k = (0, 0.5, 1) (3 valleys), at Γ (one valley, 0.07 eV lower) and at Γ (one valley, 0.29 eV lower). Here k is in the reciprocal axes of the conventional cell. Valleys with a barrier of under 15 meV between them count as one.", "The highest power factor is sought among the dopings of 10¹⁷ to 10²¹ per cm³ that give the coefficient the carriers' own sign, and leave the Fermi level within 0.5 eV of the gap. At 600 and 900 K it is still rising at one of those limits.", "The remaining notes are on the crystal's structure and ground state.", "Another structure of this formula, a measured one (COD 4031663) in space group P6_3cm, lies 157 meV per atom below the crystal."]}, "run_times": {"this_property": ["r²SCAN+SOC single point with band energies, 3 runs (10 atoms, 4×4×4 k-mesh): from 7 s (bands at 32 k-points) to 10 s (bands at 173 k-points) on 16 vCPUs, summing to 25 s.", "BoltzTraP2, band interpolation and Boltzmann transport (10 atoms, 9 bands, 217 irreducible k-points): 7 s on 4 vCPUs (AMD EPYC).", "BoltzTraP2, band interpolation and search for valleys (10 atoms, 9 bands, 217 irreducible k-points): 3 s on 4 vCPUs (AMD EPYC).", "Together these used 7.3 vCPU-minutes."]}}